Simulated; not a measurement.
{"formula": "Sn", "space_group": "P6/mmm", "property": "Mössbauer parameters", "of": {"nucleus": "119Sn"}, "method": {"name": "r²SCAN", "program": "dft", "known_error": "In our tests its isomer shifts missed 27 measured ones by 0.12 mm/s on average, and its splittings were typically a quarter off, and too large for tin(II)."}, "notes": ["The parameters are for atoms at rest. Velocities are for the γ ray of 23.87 keV. The splitting has the sign of eQVzz, for the excited level's tabulated quadrupole moment Q of −132 mb (Stone, IAEA, INDC(NDS)-0833, 2021).", "The isomer shift is against CaSnO₃ or SnO₂, from the density at the nucleus by a straight line that is fitted to the measured shifts of 27 sites. How well it ranks similar crystals hasn't been tested.", "Spin–orbit coupling is left out, which can move the gradients at and beside Sn. In our tests it moved some heavy elements' by next to nothing, and Bi's in Bi₂Se₃ by over half.", "The remaining notes are on the crystal's structure and ground state.", "r²SCAN puts grey tin, the reference for Sn, about 0.1 eV per atom too far below white tin, the metal (against the real difference in Mehl et al., arXiv:2010.07168). So a metal's formation energy can be about 0.1 eV too high for each Sn atom, as our fit to measured intermetallics also finds, with a wide scatter. That changes its energy above the hull only where elemental Sn is a competing phase."], "caution": "The crystal's structure or ground state is in some doubt; see the notes after the results.", "values": {"sites": {"Sn": {"isomer_shift_mm_per_s": 2.56, "quadrupole_splitting_mm_per_s": 0.68, "Vzz_1e21_V_per_m2": -8.26, "asymmetry": 0, "Vzz_axis": "along c (towards a neighbouring Sn)"}}}, "structure": {"cell": {"a": 3.241, "c": 3.025}, "sites": [["Sn", "1a", 0, 0, 0]], "relaxed_in": "r²SCAN", "starting_structure": "a calculated one from the Alexandria database"}, "ground_state": {"method": "r²SCAN", "program": "dft", "energy_above_hull_meV_per_atom": 136, "magnetic_order": "none"}, "notes_on_the_results": {"notes": ["By Löwdin's projections, Sn's valence shell holds 1.57 s and 2.41 p electrons, of which the p orbital along the axis of Vzz holds 0.85 electrons, and the two across it 0.78 each on average. These counts move charge from anions to cations, so they compare only between sites with like neighbours, and to about 0.03 electron. In our tests an imbalance of under 0.2 electron followed the gradient poorly. In a few test crystals an s electron was worth about +3.6 mm/s of shift, and a p electron −0.4.", "The remaining notes are on the crystal's structure and ground state.", "The crystal's relaxation began in space group Pmmn with 2 atoms in the primitive cell, and ended within 0.03 Å of the higher symmetry of space group P6/mmm.", "Another structure of this formula, a measured one (COD 9008568) in space group Fd-3m, lies 135 meV per atom below the crystal."]}, "run_times": {"this_property": ["r²SCAN single point with electric field gradients, 2 runs (1 atom): 7 s (16,875 k-points) and 14 s (42,772 k-points) on 4 vCPUs (AMD EPYC).", "r²SCAN single point (1 atom, 8,800 k-points): 5 s on 4 vCPUs (AMD EPYC).", "Together these used 1.7 vCPU-minutes."]}}